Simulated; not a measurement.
{"formula": "V4SiTe4S4", "space_group": "F-43m", "property": "a calculation that gave no result", "of": {"calculation": "the phonons' Boltzmann equation", "settings": {"functional": "r2SCAN", "temperature": 300, "grain": 100}}, "method": {"name": "the phonons' Boltzmann equation, for the crystal as relaxed in r²SCAN", "program": "dft"}, "notes": ["The remaining notes are on the crystal's structure and ground state.", "r²SCAN can choose the wrong magnetic order, or give one to a crystal that really has none."], "caution": "The crystal's structure or ground state is in some doubt; see the notes after the results.", "structure": {"cell": {"a": 10.699}, "sites": [["V", "16e", 0.4022, 0.4022, 0.4022], ["Si", "4a", 0, 0, 0], ["Te", "16e", 0.1349, 0.1349, 0.1349], ["S", "16e", 0.6168, 0.6168, 0.6168]], "relaxed_in": "r²SCAN", "starting_structure": "a calculated one, made by putting other elements into a structure from the Materials Project or the Crystallography Open Database and relaxing it with the learned potential PET-OMat"}, "ground_state": {"method": "r²SCAN", "program": "dft", "energy_above_hull_meV_per_atom": 69, "magnetic_order": "antiferromagnetic", "kind_of_order_is_decided_in_this_method": false}, "notes_on_the_results": {"notes": ["The conductivity isn't settled, since in 2 of the first 2 pairs of displaced supercells the electrons settled with other magnetic moments than the crystal's at rest.", "The remaining notes are on the crystal's structure and ground state.", "The magnetic order is undecided, since the states that were compared may fill their orbitals differently.", "In its magnetic order, a distortion strains the crystal by up to 1.0% and shifts atoms by up to 0.02 Å, which is averaged out in the structure that is given.", "Without a U, the gap in r²SCAN of a compound with moments on an open d shell can be several times too narrow."]}, "run_times": {"this_calculation": ["Drawing of randomly displaced supercells: 1 s on 4 vCPUs (AMD EPYC).", "r²SCAN single point, 4 runs (spin-polarised): from 4.8 min (78 atoms, 18 k-points) to 7.2 min (130 atoms, 2×2×2 k-mesh) on 16 vCPUs (AMD EPYC), summing to 23 min.", "Together these used 6.2 vCPU-hours."]}}